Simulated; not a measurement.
{"material": "amorphous Si₀.₇Zr₀.₃O₁.₄₅N₀.₃₆ on InP", "family": "amorphous insulators on silicon, germanium and other cubic channels", "design": {"channel": "InP", "host": "Si", "guest": "Zr", "share": 0.3, "nitrogen": 0.2}, "what": "one periodic stack of amorphous Si₀.₇Zr₀.₃O₁.₄₅N₀.₃₆ and InP(001), with two interfaces", "formula": "In48Zr17N22O91P40Si39", "method": "A stack is periodic, with two abrupt interfaces on InP(001), and has no native oxide, interlayer, hydrogen or fixed charge. Both of the channel's faces end in In. The insulator has just enough extra anions to take the electrons of the faces' cut bonds. The insulator was melted and quenched between the faces by the learned potential PET-MAD, with every mass set to 25 u, under restraints that keep the channel whole, its back bonds free of anions, the anions apart and the film unpolarised. Then r²SCAN relaxed it for up to about eight steps at one k-point, with the channel's inner planes held, and lined up the two sides by the potentials at their atoms. The insulator's edges are medians over 6 cells of the glass alone, which PET-MAD quenched and r²SCAN relaxed. They are from PBE0 with 1/ε∞ of exact exchange, in one snapshot of PET-MAD's zero-point and 300 K vibrations. The channel's edges are HSE06's at r²SCAN's lattice, with the valence edge raised as spin–orbit coupling raises r²SCAN's. The code is our DFT code, but for the channel's lattice and spin–orbit shift and the glass's ε∞, which are VASP's.", "check_against_measurements": {"summary": "This method failed its check, against internal photoemission from one group on 12 channels and photoemission from seven groups on silicon. Between channels, a change in the insulator's conduction edge over the channel's valence edge was 0.68 eV off (root mean square), where 0.5 was allowed and predicting no change gives 0.70. A change of insulator was 0.69 eV off for electrons, against 0.64, and 0.87 for holes, against 0.92. Without silica, both were about twice as far off as predicting no change. Against internal photoemission, the conduction edges of insulators other than silica lay 0.5 eV too low on silicon, on average, and 0.5 eV too high on germanium. Barriers for holes were 0.7 eV too high on average, and Al₂O₃'s and HfO₂'s on silicon 0.9 to 2.3 eV too high. Nine of the alloy channels weren't compared, SiGe among them. The channel's gap, which the barrier for electrons subtracts, is unchecked, as are the density, the permittivity and the bonds.", "properties": {}}, "caveats": ["The potential feels no long-range field, and it sets where the ions near the interface end up, and so the interface's dipole. Melting eight pairs again in r²SCAN moved their mean barriers by up to 0.7 eV, and the standard errors leave that out.", "A stack has a gap if r²SCAN gives it over 0.3 eV at its one k-point. The others are averaged in, and the mean is unsound if they are the majority.", "By our own rule, a cell is partly crystallised if its cations' strongest Bragg peak is over half a perfect crystal's. Glassy ones have 0.15 to 0.4 of it, and some lie between.", "The hybrid's gaps of these glasses can miss those of real films by about 2 eV either way. Silica's is 9.9 eV against a measured 8.9 (Afanas'ev and Stesmans, 2000)."], "this_stack": {"electron_barrier_ev": 3.259, "hole_barrier_ev": 1.901, "r2scan_gap_at_one_k_point_ev": 1.36}, "mean_of_all_stacks": {"electron_barrier_ev": 3.283, "hole_barrier_ev": 1.877, "percent_with_a_gap": 70.0}, "partly_crystallised": false, "strongest_bragg_peak_of_the_cations": 0.152, "mean_atom_of_the_channel_faces": {"bonds_to_insulator_anions": 2.25, "bonds_to_insulator_cations": 0.125, "bonds_along_the_face": 0.0, "share_with_under_four_bonds": 0.188}, "largest_force_left_ev_angstrom": 0.11, "quench_ps": 13.8, "structure_from_learned_potential": {"lattice_angstrom": [[11.81, 0.0, 0.0], [0.0, 11.81, 0.0], [0.0, 0.0, 33.077]], "sites_fractional": [["In", 0.9836, 0.0038, 0.437], ["In", 0.2713, 0.2866, 0.4314], ["In", 0.0214, 0.5322, 0.4329], ["In", 0.2615, 0.7485, 0.4403], ["In", 0.5672, 0.0185, 0.4687], ["In", 0.7454, 0.2911, 0.464], ["In", 0.5099, 0.4881, 0.4482], ["In", 0.7269, 0.7263, 0.4601], ["P", 0.1279, 0.3889, 0.3907], ["P", 0.3971, 0.1257, 0.4093], ["P", 0.1268, 0.8795, 0.4021], ["P", 0.3939, 0.628, 0.3991], ["P", 0.636, 0.3732, 0.4022], ["P", 0.8656, 0.1467, 0.4021], ["P", 0.6383, 0.8825, 0.4124], ["P", 0.863, 0.6396, 0.4014], ["In", 0.9986, 0.2498, 0.3554], ["In", 0.2609, 0.0101, 0.3595], ["In", 0.9991, 0.7538, 0.3565], ["In", 0.2645, 0.5148, 0.3538], ["In", 0.5043, 0.2488, 0.358], ["In", 0.7549, 0.0052, 0.3592], ["In", 0.511, 0.7626, 0.3586], ["In", 0.7547, 0.5029, 0.3568], ["P", 0.125, 0.125, 0.3124], ["P", 0.375, 0.375, 0.3124], ["P", 0.125, 0.625, 0.3124], ["P", 0.375, 0.875, 0.3124], ["P", 0.625, 0.125, 0.3124], ["P", 0.875, 0.375, 0.3124], ["P", 0.625, 0.625, 0.3124], ["P", 0.875, 0.875, 0.3124], ["In", 0.0, 0.0, 0.2678], ["In", 0.25, 0.25, 0.2678], ["In", 0.0, 0.5, 0.2678], ["In", 0.25, 0.75, 0.2678], ["In", 0.5, 0.0, 0.2678], ["In", 0.75, 0.25, 0.2678], ["In", 0.5, 0.5, 0.2678], ["In", 0.75, 0.75, 0.2678], ["P", 0.125, 0.375, 0.2231], ["P", 0.375, 0.125, 0.2231], ["P", 0.125, 0.875, 0.2231], ["P", 0.375, 0.625, 0.2231], ["P", 0.625, 0.375, 0.2231], ["P", 0.875, 0.125, 0.2231], ["P", 0.625, 0.875, 0.2231], ["P", 0.875, 0.625, 0.2231], ["In", 0.0, 0.25, 0.1785], ["In", 0.25, 0.0, 0.1785], ["In", 0.0, 0.75, 0.1785], ["In", 0.25, 0.5, 0.1785], ["In", 0.5, 0.25, 0.1785], ["In", 0.75, 0.0, 0.1785], ["In", 0.5, 0.75, 0.1785], ["In", 0.75, 0.5, 0.1785], ["P", 0.125, 0.125, 0.1339], ["P", 0.375, 0.375, 0.1339], ["P", 0.125, 0.625, 0.1339], ["P", 0.375, 0.875, 0.1339], ["P", 0.625, 0.125, 0.1339], ["P", 0.875, 0.375, 0.1339], ["P", 0.625, 0.625, 0.1339], ["P", 0.875, 0.875, 0.1339], ["In", 0.002, 0.9998, 0.0898], ["In", 0.2373, 0.264, 0.0904], ["In", 0.9939, 0.5086, 0.0876], ["In", 0.2403, 0.7603, 0.0877], ["In", 0.4945, 0.0024, 0.0897], ["In", 0.7492, 0.2506, 0.0897], ["In", 0.4938, 0.5093, 0.0901], ["In", 0.7485, 0.7452, 0.0871], ["P", 0.1229, 0.392, 0.0422], ["P", 0.3617, 0.1319, 0.0511], ["P", 0.1229, 0.8902, 0.0385], ["P", 0.3568, 0.6217, 0.0441], ["P", 0.6244, 0.3862, 0.0476], ["P", 0.8736, 0.1208, 0.0461], ["P", 0.603, 0.8645, 0.0421], ["P", 0.8851, 0.6418, 0.038], ["In", 0.0038, 0.2518, 0.0042], ["In", 0.2249, 0.0499, 0.9984], ["In", 0.007, 0.7875, 0.9819], ["In", 0.2531, 0.5048, 0.9874], ["In", 0.4746, 0.2739, 0.0125], ["In", 0.7686, 0.9617, 0.0102], ["In", 0.4488, 0.7599, 0.9979], ["In", 0.7684, 0.4891, 0.005], ["Si", 0.836, 0.4791, 0.575], ["Si", 0.3741, 0.9714, 0.7459], ["O", 0.118, 0.7674, 0.6898], ["Si", 0.9524, 0.1656, 0.6596], ["Si", 0.5959, 0.1623, 0.8468], ["Zr", 0.5022, 0.667, 0.5326], ["O", 0.737, 0.7438, 0.612], ["Si", 0.6158, 0.1081, 0.9345], ["O", 0.1599, 0.518, 0.7188], ["Si", 0.7687, 0.7335, 0.5636], ["Zr", 0.8705, 0.3798, 0.9215], ["Si", 0.0121, 0.1244, 0.5774], ["O", 0.1433, 0.6675, 0.9676], ["O", 0.5142, 0.5445, 0.6465], ["O", 0.2697, 0.1788, 0.8064], ["O", 0.0279, 0.8312, 0.7893], ["O", 0.0731, 0.0258, 0.7529], ["O", 0.3758, 0.6272, 0.5929], ["Si", 0.4118, 0.5468, 0.9013], ["O", 0.8643, 0.2575, 0.6776], ["O", 0.8923, 0.3573, 0.8186], ["O", 0.1736, 0.5412, 0.9032], ["Si", 0.5261, 0.964, 0.5716], ["Zr", 0.2182, 0.71, 0.9146], ["Si", 0.4033, 0.9539, 0.9278], ["O", 0.7774, 0.6279, 0.705], ["Zr", 0.232, 0.698, 0.731], ["N", 0.8764, 0.0183, 0.803], ["Zr", 0.4003, 0.224, 0.5896], ["Si", 0.9288, 0.8591, 0.5154], ["N", 0.5449, 0.2056, 0.9594], ["O", 0.0692, 0.0005, 0.5821], ["Si", 0.4201, 0.8214, 0.6977], ["O", 0.3408, 0.4286, 0.4641], ["O", 0.266, 0.8956, 0.5563], ["Zr", 0.1209, 0.1949, 0.9019], ["Si", 0.605, 0.3932, 0.5445], ["Si", 0.6069, 0.9361, 0.8749], ["Zr", 0.3223, 0.3208, 0.8383], ["O", 0.8866, 0.7665, 0.4834], ["O", 0.1127, 0.1568, 0.9656], ["O", 0.1704, 0.449, 0.5167], ["O", 0.891, 0.2314, 0.496], ["N", 0.2584, 0.6748, 0.7872], ["N", 0.2817, 0.2031, 0.8905], ["N", 0.747, 0.5843, 0.7812], ["Si", 0.2593, 0.5197, 0.49], ["O", 0.5493, 0.5463, 0.9044], ["O", 0.0615, 0.8368, 0.5289], ["Zr", 0.374, 0.0649, 0.8407], ["Si", 0.2395, 0.4097, 0.7015], ["Zr", 0.1805, 0.1602, 0.7529], ["O", 0.8376, 0.2072, 0.7514], ["O", 0.1207, 0.041, 0.8762], ["O", 0.1086, 0.8608, 0.9287], ["Si", 0.453, 0.5112, 0.6035], ["O", 0.6553, 0.9592, 0.5893], ["O", 0.8345, 0.6127, 0.559], ["O", 0.4867, 0.6443, 0.8036], ["Si", 0.6448, 0.9205, 0.7304], ["Zr", 0.6304, 0.7192, 0.8126], ["Zr", 0.8429, 0.6397, 0.6484], ["O", 0.3708, 0.8288, 0.9484], ["O", 0.7403, 0.401, 0.5542], ["Zr", 0.3302, 0.785, 0.6056], ["Si", 0.0332, 0.7698, 0.8349], ["O", 0.7127, 0.1166, 0.4947], ["N", 0.346, 0.355, 0.9755], ["O", 0.1764, 0.366, 0.6605], ["O", 0.6733, 0.8012, 0.7548], ["O", 0.5759, 0.6327, 0.4768], ["N", 0.0252, 0.2113, 0.6173], ["O", 0.0793, 0.1717, 0.6853], ["Si", 0.8422, 0.9189, 0.8414], ["Si", 0.0852, 0.4474, 0.8913], ["Zr", 0.403, 0.2695, 0.9281], ["N", 0.5426, 0.518, 0.5616], ["O", 0.8636, 0.3483, 0.9808], ["O", 0.3434, 0.4712, 0.812], ["Si", 0.4653, 0.5563, 0.6927], ["N", 0.7548, 0.9479, 0.8818], ["Zr", 0.0253, 0.357, 0.5147], ["Si", 0.1262, 0.8816, 0.5693], ["Si", 0.6793, 0.5198, 0.8951], ["O", 0.8808, 0.1123, 0.5611], ["O", 0.5741, 0.5374, 0.7225], ["O", 0.0498, 0.3603, 0.9295], ["O", 0.8552, 0.8424, 0.5577], ["O", 0.9554, 0.4991, 0.8842], ["O", 0.0532, 0.4682, 0.7905], ["O", 0.9519, 0.6622, 0.8223], ["O", 0.7927, 0.8105, 0.8159], ["Si", 0.0373, 0.3445, 0.8125], ["N", 0.3999, 0.6809, 0.7024], ["O", 0.3119, 0.2199, 0.5389], ["Si", 0.3551, 0.6087, 0.815], ["O", 0.4746, 0.8255, 0.5715], ["N", 0.965, 0.8693, 0.8632], ["Si", 0.1487, 0.2367, 0.6457], ["O", 0.9648, 0.3969, 0.7247], ["O", 0.9464, 0.0254, 0.9192], ["O", 0.3477, 0.9455, 0.8834], ["O", 0.9824, 0.6245, 0.7405], ["O", 0.6675, 0.7447, 0.5314], ["O", 0.8121, 0.4927, 0.623], ["O", 0.0074, 0.6255, 0.6425], ["Si", 0.8451, 0.1077, 0.5125], ["O", 0.606, 0.3832, 0.4944], ["O", 0.7407, 0.0606, 0.9528], ["O", 0.1599, 0.2383, 0.477], ["O", 0.3599, 0.6034, 0.9424], ["O", 0.4565, 0.0597, 0.5964], ["Si", 0.7784, 0.1122, 0.7811], ["N", 0.4717, 0.2322, 0.8446], ["O", 0.2424, 0.0398, 0.5007], ["O", 0.9381, 0.4345, 0.474], ["N", 0.9162, 0.9917, 0.495], ["O", 0.5789, 0.8089, 0.8598], ["O", 0.3885, 0.3929, 0.6069], ["N", 0.5482, 0.9794, 0.9219], ["O", 0.7483, 0.4048, 0.7258], ["O", 0.6975, 0.9132, 0.6839], ["O", 0.8828, 0.0523, 0.6485], ["O", 0.3032, 0.8656, 0.7226], ["O", 0.7219, 0.62, 0.8637], ["O", 0.4067, 0.8547, 0.6506], ["Zr", 0.8449, 0.5332, 0.831], ["N", 0.4999, 0.918, 0.7247], ["O", 0.9543, 0.4213, 0.5629], ["O", 0.9224, 0.8143, 0.6455], ["Si", 0.208, 0.1671, 0.515], ["O", 0.6537, 0.1738, 0.8926], ["N", 0.7388, 0.4061, 0.8702], ["O", 0.3517, 0.6079, 0.5081], ["O", 0.882, 0.2433, 0.8846], ["O", 0.1744, 0.5997, 0.4608], ["N", 0.5566, 0.0265, 0.8393], ["O", 0.346, 0.8432, 0.4823], ["Si", 0.0431, 0.9455, 0.8969], ["O", 0.5479, 0.283, 0.5642], ["N", 0.8477, 0.8639, 0.9642], ["O", 0.2604, 0.187, 0.6257], ["O", 0.6886, 0.0364, 0.7538], ["O", 0.1433, 0.7388, 0.8604], ["Si", 0.7972, 0.2863, 0.8482], ["O", 0.0544, 0.2371, 0.7858], ["O", 0.3656, 0.4603, 0.6969], ["Si", 0.8524, 0.316, 0.7216], ["O", 0.3606, 0.9617, 0.7936], ["Si", 0.9727, 0.9512, 0.7691], ["O", 0.2322, 0.3132, 0.7343], ["Si", 0.0542, 0.7567, 0.6475], ["Si", 0.3377, 0.9444, 0.5142], ["Zr", 0.8621, 0.7335, 0.761], ["O", 0.322, 0.0863, 0.7292], ["Si", 0.7071, 0.5352, 0.7341], ["O", 0.3821, 0.4162, 0.8921], ["Si", 0.0371, 0.5013, 0.7431], ["N", 0.7185, 0.1973, 0.819], ["O", 0.0889, 0.1843, 0.5415], ["Zr", 0.7791, 0.9236, 0.633], ["N", 0.4753, 0.9923, 0.5216], ["O", 0.3491, 0.054, 0.9549], ["Si", 0.8238, 0.9653, 0.928], ["N", 0.1466, 0.7961, 0.6092], ["N", 0.1176, 0.3482, 0.8552], ["O", 0.359, 0.6334, 0.8669], ["O", 0.7483, 0.5097, 0.9385], ["O", 0.8922, 0.8849, 0.7363]]}, "structure_after_r2scan": {"lattice_angstrom": [[11.81, 0.0, 0.0], [0.0, 11.81, 0.0], [0.0, 0.0, 33.077]], "sites_fractional": [["In", 0.9853, 0.9974, 0.4398], ["In", 0.2612, 0.2675, 0.4318], ["In", 0.0081, 0.5165, 0.4352], ["In", 0.2512, 0.7326, 0.4403], ["In", 0.5621, 0.9948, 0.473], ["In", 0.7604, 0.2954, 0.4603], ["In", 0.5032, 0.4707, 0.4472], ["In", 0.7154, 0.7114, 0.4612], ["P", 0.1216, 0.3799, 0.3921], ["P", 0.3948, 0.116, 0.409], ["P", 0.1249, 0.8733, 0.4027], ["P", 0.3884, 0.6176, 0.3994], ["P", 0.6358, 0.3675, 0.4003], ["P", 0.8647, 0.1391, 0.4038], ["P", 0.6317, 0.8724, 0.4133], ["P", 0.8579, 0.632, 0.4022], ["In", 0.9933, 0.2439, 0.3554], ["In", 0.2582, 0.006, 0.3597], ["In", 0.9951, 0.7493, 0.3573], ["In", 0.2571, 0.5071, 0.3545], ["In", 0.4992, 0.2437, 0.3582], ["In", 0.7503, 0.0, 0.3605], ["In", 0.5049, 0.7566, 0.3596], ["In", 0.7511, 0.4998, 0.3558], ["P", 0.125, 0.125, 0.3124], ["P", 0.375, 0.375, 0.3124], ["P", 0.125, 0.625, 0.3124], ["P", 0.375, 0.875, 0.3124], ["P", 0.625, 0.125, 0.3124], ["P", 0.875, 0.375, 0.3124], ["P", 0.625, 0.625, 0.3124], ["P", 0.875, 0.875, 0.3124], ["In", 0.0, 0.0, 0.2678], ["In", 0.25, 0.25, 0.2678], ["In", 0.0, 0.5, 0.2678], ["In", 0.25, 0.75, 0.2678], ["In", 0.5, 0.0, 0.2678], ["In", 0.75, 0.25, 0.2678], ["In", 0.5, 0.5, 0.2678], ["In", 0.75, 0.75, 0.2678], ["P", 0.125, 0.375, 0.2231], ["P", 0.375, 0.125, 0.2231], ["P", 0.125, 0.875, 0.2231], ["P", 0.375, 0.625, 0.2231], ["P", 0.625, 0.375, 0.2231], ["P", 0.875, 0.125, 0.2231], ["P", 0.625, 0.875, 0.2231], ["P", 0.875, 0.625, 0.2231], ["In", 0.0, 0.25, 0.1785], ["In", 0.25, 0.0, 0.1785], ["In", 0.0, 0.75, 0.1785], ["In", 0.25, 0.5, 0.1785], ["In", 0.5, 0.25, 0.1785], ["In", 0.75, 0.0, 0.1785], ["In", 0.5, 0.75, 0.1785], ["In", 0.75, 0.5, 0.1785], ["P", 0.125, 0.125, 0.1339], ["P", 0.375, 0.375, 0.1339], ["P", 0.125, 0.625, 0.1339], ["P", 0.375, 0.875, 0.1339], ["P", 0.625, 0.125, 0.1339], ["P", 0.875, 0.375, 0.1339], ["P", 0.625, 0.625, 0.1339], ["P", 0.875, 0.875, 0.1339], ["In", 0.0059, 0.9957, 0.0887], ["In", 0.243, 0.2576, 0.0897], ["In", 0.9965, 0.504, 0.0868], ["In", 0.2446, 0.7535, 0.087], ["In", 0.4967, 0.0019, 0.0912], ["In", 0.7539, 0.2464, 0.0892], ["In", 0.4966, 0.5046, 0.0905], ["In", 0.7546, 0.7421, 0.0881], ["P", 0.1265, 0.3843, 0.0422], ["P", 0.3664, 0.1242, 0.0503], ["P", 0.1237, 0.8771, 0.0378], ["P", 0.3639, 0.6138, 0.0436], ["P", 0.6265, 0.381, 0.0478], ["P", 0.883, 0.1228, 0.0447], ["P", 0.6215, 0.8734, 0.0463], ["P", 0.8845, 0.6346, 0.0372], ["In", 0.0147, 0.2484, 0.9991], ["In", 0.2309, 0.0332, 0.9989], ["In", 0.0077, 0.7662, 0.9817], ["In", 0.2571, 0.4893, 0.9889], ["In", 0.486, 0.2628, 0.011], ["In", 0.7828, 0.9641, 0.0088], ["In", 0.4734, 0.7632, 0.009], ["In", 0.7673, 0.4816, 0.0034], ["Si", 0.8274, 0.4491, 0.5724], ["Si", 0.3626, 0.9258, 0.7492], ["O", 0.1175, 0.7191, 0.6886], ["Si", 0.9439, 0.1305, 0.6589], ["Si", 0.5778, 0.1189, 0.8433], ["Zr", 0.4918, 0.6409, 0.5333], ["O", 0.7337, 0.7077, 0.6116], ["Si", 0.6181, 0.0904, 0.9326], ["O", 0.1389, 0.4725, 0.7218], ["Si", 0.7628, 0.7026, 0.5629], ["Zr", 0.8493, 0.3454, 0.922], ["Si", 0.0037, 0.092, 0.5767], ["O", 0.1329, 0.634, 0.9666], ["O", 0.5079, 0.494, 0.6455], ["O", 0.2478, 0.1347, 0.808], ["O", 0.009, 0.7912, 0.7868], ["O", 0.0628, 0.9864, 0.7513], ["O", 0.3724, 0.5964, 0.5944], ["Si", 0.398, 0.5103, 0.8984], ["O", 0.8516, 0.2199, 0.6758], ["O", 0.8713, 0.3086, 0.8201], ["O", 0.153, 0.4962, 0.9023], ["Si", 0.5177, 0.9344, 0.5739], ["Zr", 0.1966, 0.6608, 0.9103], ["Si", 0.4104, 0.9371, 0.9337], ["O", 0.7563, 0.5891, 0.7038], ["Zr", 0.2378, 0.6444, 0.7254], ["N", 0.8674, 0.9846, 0.8014], ["Zr", 0.3908, 0.1944, 0.5865], ["Si", 0.9233, 0.831, 0.5153], ["N", 0.5503, 0.1912, 0.9574], ["O", 0.0643, 0.97, 0.5812], ["Si", 0.4126, 0.7957, 0.6957], ["O", 0.3332, 0.4108, 0.4621], ["O", 0.2591, 0.8637, 0.5581], ["Zr", 0.1077, 0.1516, 0.9005], ["Si", 0.5973, 0.3646, 0.5414], ["Si", 0.6026, 0.9022, 0.8775], ["Zr", 0.3082, 0.2786, 0.8374], ["O", 0.8779, 0.7373, 0.4841], ["O", 0.1124, 0.1298, 0.9651], ["O", 0.1542, 0.418, 0.5095], ["O", 0.8767, 0.2005, 0.4973], ["N", 0.2558, 0.6281, 0.7818], ["N", 0.2662, 0.1748, 0.8914], ["N", 0.7306, 0.5454, 0.7805], ["Si", 0.2489, 0.498, 0.4882], ["O", 0.5348, 0.5174, 0.9012], ["O", 0.0559, 0.806, 0.5283], ["Zr", 0.3545, 0.0194, 0.843], ["Si", 0.2243, 0.3733, 0.7024], ["Zr", 0.17, 0.1215, 0.7524], ["O", 0.8233, 0.1698, 0.7496], ["O", 0.1303, 0.9961, 0.8725], ["O", 0.1019, 0.8194, 0.9248], ["Si", 0.4451, 0.4767, 0.6015], ["O", 0.647, 0.9254, 0.5915], ["O", 0.8239, 0.5805, 0.5549], ["O", 0.4804, 0.6046, 0.8057], ["Si", 0.6346, 0.8819, 0.7309], ["Zr", 0.6204, 0.6855, 0.8158], ["Zr", 0.8361, 0.6035, 0.6495], ["O", 0.3826, 0.8326, 0.9645], ["O", 0.7323, 0.3689, 0.5523], ["Zr", 0.3222, 0.7532, 0.6086], ["Si", 0.0151, 0.7294, 0.832], ["O", 0.7006, 0.0728, 0.5008], ["N", 0.3461, 0.3352, 0.9767], ["O", 0.1663, 0.3315, 0.6605], ["O", 0.6627, 0.7629, 0.7553], ["O", 0.5647, 0.614, 0.4773], ["N", 0.0154, 0.1785, 0.6166], ["O", 0.0709, 0.1378, 0.6844], ["Si", 0.8338, 0.8878, 0.8401], ["Si", 0.0647, 0.402, 0.8906], ["Zr", 0.3892, 0.2356, 0.931], ["N", 0.5345, 0.4877, 0.56], ["O", 0.8618, 0.3403, 0.9824], ["O", 0.3368, 0.4268, 0.8101], ["Si", 0.457, 0.5235, 0.6899], ["N", 0.7519, 0.9224, 0.8815], ["Zr", 0.0135, 0.3218, 0.5121], ["Si", 0.119, 0.8489, 0.5694], ["Si", 0.6646, 0.4868, 0.8932], ["O", 0.872, 0.0799, 0.5621], ["O", 0.5551, 0.4967, 0.723], ["O", 0.0322, 0.3162, 0.9294], ["O", 0.8502, 0.8114, 0.5578], ["O", 0.9372, 0.4574, 0.8842], ["O", 0.0161, 0.4328, 0.7918], ["O", 0.929, 0.6258, 0.8202], ["O", 0.7782, 0.7801, 0.8163], ["Si", 0.0136, 0.3031, 0.8119], ["N", 0.4032, 0.6546, 0.6937], ["O", 0.3008, 0.1921, 0.5352], ["Si", 0.3474, 0.5644, 0.8121], ["O", 0.4658, 0.7962, 0.5742], ["N", 0.9569, 0.8339, 0.8607], ["Si", 0.1392, 0.2032, 0.6444], ["O", 0.9472, 0.3587, 0.7234], ["O", 0.9537, 0.9982, 0.9134], ["O", 0.3493, 0.9117, 0.8911], ["O", 0.9586, 0.5861, 0.7377], ["O", 0.6584, 0.7202, 0.5322], ["O", 0.8055, 0.4625, 0.6203], ["O", 0.0001, 0.5866, 0.6412], ["Si", 0.8322, 0.0758, 0.514], ["O", 0.6039, 0.3617, 0.4913], ["O", 0.7491, 0.0517, 0.949], ["O", 0.1452, 0.1981, 0.4737], ["O", 0.3424, 0.5743, 0.9375], ["O", 0.4515, 0.0342, 0.5977], ["Si", 0.7663, 0.076, 0.7798], ["N", 0.4515, 0.1838, 0.8409], ["O", 0.2322, 0.005, 0.5016], ["O", 0.9174, 0.3989, 0.4704], ["N", 0.9115, 0.9648, 0.4956], ["O", 0.5779, 0.7711, 0.8659], ["O", 0.3745, 0.3613, 0.6036], ["N", 0.5537, 0.9585, 0.9246], ["O", 0.731, 0.3664, 0.7245], ["O", 0.686, 0.8735, 0.6841], ["O", 0.8781, 0.0142, 0.6489], ["O", 0.2961, 0.8212, 0.7241], ["O", 0.7136, 0.5833, 0.862], ["O", 0.3901, 0.8443, 0.6507], ["Zr", 0.83, 0.4878, 0.828], ["N", 0.4901, 0.8832, 0.7264], ["O", 0.9466, 0.3918, 0.5594], ["O", 0.9164, 0.7753, 0.6472], ["Si", 0.1968, 0.1339, 0.5131], ["O", 0.6408, 0.149, 0.8878], ["N", 0.7202, 0.3701, 0.8697], ["O", 0.3392, 0.5794, 0.5105], ["O", 0.8581, 0.2049, 0.8873], ["O", 0.1647, 0.5837, 0.461], ["N", 0.5421, 0.9821, 0.841], ["O", 0.3399, 0.8103, 0.485], ["Si", 0.0437, 0.9062, 0.8922], ["O", 0.5358, 0.2544, 0.5595], ["N", 0.8528, 0.8557, 0.9648], ["O", 0.25, 0.1561, 0.6228], ["O", 0.6775, 0.9977, 0.7538], ["O", 0.126, 0.6916, 0.8556], ["Si", 0.7711, 0.2423, 0.8507], ["O", 0.0414, 0.2067, 0.7813], ["O", 0.3388, 0.45, 0.6979], ["Si", 0.8355, 0.278, 0.7197], ["O", 0.3461, 0.9123, 0.7969], ["Si", 0.9595, 0.9143, 0.7667], ["O", 0.2352, 0.2712, 0.7327], ["Si", 0.0479, 0.7168, 0.6472], ["Si", 0.3297, 0.9125, 0.5163], ["Zr", 0.8453, 0.6987, 0.7608], ["O", 0.3113, 0.0418, 0.7331], ["Si", 0.6896, 0.497, 0.7334], ["O", 0.3718, 0.3777, 0.8912], ["Si", 0.0133, 0.4643, 0.7432], ["N", 0.7008, 0.1566, 0.8171], ["O", 0.0787, 0.1546, 0.5403], ["Zr", 0.7717, 0.887, 0.6341], ["N", 0.4656, 0.9612, 0.5241], ["O", 0.3559, 0.051, 0.9547], ["Si", 0.827, 0.9479, 0.9257], ["N", 0.1372, 0.7623, 0.6089], ["N", 0.0954, 0.3045, 0.8542], ["O", 0.339, 0.5909, 0.8635], ["O", 0.7322, 0.4804, 0.9371], ["O", 0.8767, 0.8494, 0.7346]]}, "definitions": "The barrier for holes is the channel's valence edge less the insulator's, and that for electrons is the insulator's conduction edge less the channel's. By our own rule, the glass's valence edge passes over one filled level for every 20 anions, which in oxides usually puts it 0.2 to 0.7 eV under the highest, and with nitrogen can put it further. Its conduction edge passes over up to as many empty levels that are spread over fewer than ten atoms.", "run_times": ["r²SCAN and HSE06 on the channel's crystal in our DFT code (8 atoms): 28 s on 16 vCPUs (AMD EPYC).", "melt, quench and vibrations of the glass with PET-MAD, 6 runs (113 atoms): 938 to 1,040 s each on 4 vCPUs (Intel Xeon).", "r²SCAN relaxation of the glass in our DFT code, 6 runs (113 atoms): 189 to 367 s each on 16 vCPUs (AMD EPYC).", "levels of the glass in our DFT code, once with HSE06 and twice with dielectric-dependent PBE0, 6 runs (113 atoms): 261 to 456 s each on 16 vCPUs (AMD EPYC, Intel Xeon).", "melt and quench of the insulator on the channel with PET-MAD, 10 runs (257 atoms): 576 to 1,178 s each on 16 vCPUs (AMD EPYC, Intel Xeon).", "r²SCAN relaxation of the stack in our DFT code, 10 runs (257 atoms): 259 to 619 s each on 16 vCPUs (AMD EPYC, Intel Xeon)."]}